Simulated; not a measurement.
{"formula": "Ca2Au4InAl3", "space_group": "P-4m2", "property": "relaxed structure and formation energy", "method": {"name": "r²SCAN", "program": "our DFT code", "known_error": "On alloys and other crystals with few anions or none in our tests, it missed measured formation enthalpies by 0.05 eV per atom and volumes by 1.5% on average. Its competing phases and elements may have used any of our builds. Put on one zero, their energies agreed within 0.13 meV per atom in nine of ten, but about one magnetic run in fifty ended in another state."}, "notes": ["A learned potential took the relaxation's first steps, and DFT finished it. No distortion of lower symmetry was looked for, except any that an order of spins or orbitals brings, so the crystal may be unstable against one.", "The values with spin–orbit coupling rest on a further run, with no atom moved. All the others leave it out. In our tests on six compounds, our DFT code and VASP differed by 0.01 eV per atom on average in the coupling's effect on the formation energy.", "The hull is built from a list of measured and predicted phases of these elements, in the same method. Most of those were relaxed by a learned potential and then loosely by DFT, which in a few left the potential's cell as it was.", "In our tests the cohesive energies of 22 transition metals missed by 0.4 eV per atom on average, and a compound carries its elements' errors in proportion.", "The states at the Fermi level are averaged over about 0.1 eV.", "A label such as Au1 counts that element's sites, in the structure's order.", "The formation energy is relative to fcc Ca, fcc Au, tetragonal In and fcc Al.", "Our list of phases has no other structure of this formula, so none was compared."], "structure": {"cell": {"a": 4.413, "c": 10.783}, "sites": [["Ca", "2g", 0, 0.5, 0.2434], ["Au", "1a", 0, 0, 0], ["Au", "1b", 0.5, 0.5, 0], ["Au", "2g", 0, 0.5, 0.6481], ["In", "1c", 0.5, 0.5, 0.5], ["Al", "1d", 0, 0, 0.5], ["Al", "2g", 0, 0.5, 0.8786]], "relaxed_in": "r²SCAN", "before_relaxation": {"source": "a calculated one from the Alexandria database", "space_group": "P-4m2", "cell": {"a": 4.434, "c": 10.946}, "sites": [["Ca", "2g", 0, 0.5, 0.2437], ["Au", "1a", 0, 0, 0], ["Au", "1b", 0.5, 0.5, 0], ["Au", "2g", 0, 0.5, 0.6504], ["In", "1c", 0.5, 0.5, 0.5], ["Al", "1d", 0, 0, 0.5], ["Al", "2g", 0, 0.5, 0.8783]]}}, "values": {"formation_energy_eV_per_atom": -0.65, "energy_above_hull_meV_per_atom": 24, "cohesive_energy_eV_per_atom": 3.75, "band_gap_eV": 0.0, "states_at_fermi_level_per_eV_per_atom": 0.38, "unenhanced_sommerfeld_coefficient_mJ_per_K2_per_mol_of_atoms": 0.91, "density_g_per_cm3": 8.41, "volume_Å3_per_atom": 21.0, "magnetic_order": "none", "formation_energy_with_spin_orbit_eV_per_atom": -0.673, "band_gap_with_spin_orbit_eV": 0.0, "states_at_fermi_level_with_spin_orbit_per_eV_per_atom": 0.38, "dimensions_of_bonding": 3, "is_polar": false, "nearest_neighbours_Å": {"Au–Al": 2.49, "Au–In": 2.72, "Ca–Au": 3.33}, "neighbours": {"Ca": "8 Au (4 at 3.33 and 4 at 3.43 Å), 6 Al (4 at 3.39 and 2 at 3.54 Å) and 2 In at 3.54 Å", "Au1 and Au2": "4 Al at 2.57 Å, 4 Au at 3.12 Å and 4 Ca at 3.43 Å [distorted cuboctahedron]", "Au3": "3 Al (1 at 2.49 and 2 at 2.72 Å), 2 In at 2.72 Å and 4 Ca at 3.33 Å", "In": "4 Au at 2.72 Å, 4 Al at 3.12 Å and 4 Ca at 3.54 Å [distorted cuboctahedron]", "Al1": "4 Au at 2.72 Å, 4 In at 3.12 Å and 4 Ca at 3.54 Å [distorted cuboctahedron]", "Al2": "5 Au (1 at 2.49 and 4 at 2.57 Å) and 4 Ca at 3.39 Å"}, "lowest_mixture_of_other_formulas": [{"formula": "Ca4Au9Al13", "space_group": "P-6m2", "share_of_atoms": 0.3, "formation_energy_eV_per_atom": -0.639, "structure_is_by_analogy": true}, {"formula": "CaAuIn", "space_group": "Pnma", "share_of_atoms": 0.3, "formation_energy_eV_per_atom": -0.765, "structure_is_from": "the Materials Project"}, {"formula": "Ca2Au6Al3", "space_group": "R-3c", "share_of_atoms": 0.296, "formation_energy_eV_per_atom": -0.683, "structure_is_from": "OQMD"}, {"formula": "AuAl2", "space_group": "Fm-3m", "share_of_atoms": 0.104, "formation_energy_eV_per_atom": -0.483, "structure_is_from": "the Materials Project"}], "energy_above_that_mixture_meV_per_atom": 24}, "notes_on_the_results": {"notes": ["No lower state came from starting with parallel spins."]}, "run_times": {"relaxation_and_ground_state": ["The learned potential PET-MAD, first guess at the structure, which DFT may not use (10 atoms): 9 s on 4 vCPUs (Intel Xeon).", "Our DFT code, r²SCAN single point, 5 runs (10 atoms): from 10 s (144 k-points, light settings) to 25 s (144 k-points, spin-polarised, light settings) on 4 vCPUs, summing to 1.7 min.", "Our DFT code, r²SCAN relaxation (10 atoms, 192 k-points, 6 steps): 14 s on 16 vCPUs (AMD EPYC).", "Our DFT code, r²SCAN single point with band energies (10 atoms, 256 k-points, bands at 121 k-points): 17 s on 16 vCPUs (AMD EPYC).", "Our DFT code, r²SCAN single point with density of states (10 atoms, 147 k-points, 1,176-point k-mesh for the density of states): 11 s on 16 vCPUs (AMD EPYC).", "Our DFT code, r²SCAN+SOC single point with density of states (10 atoms, 147 k-points, 1,176-point k-mesh for the density of states): 46 s on 16 vCPUs (AMD EPYC).", "Together these used 31 vCPU-minutes."]}}